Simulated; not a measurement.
{"formula": "K3Ce3MgS8", "space_group": "R-3m", "property": "plasma frequency and Fermi velocity", "method": {"name": "r²SCAN+rVV10", "program": "The DFT code and BoltzTraP2 26.3.1", "known_error": "In our tests on 28 metals, its plasma frequencies missed the measured ones by 13% in the median and were mostly too high, most of all in the magnets Fe and FeSn, at 1.7 and 2.6 times the measured."}, "notes": ["BoltzTraP2 interpolated the bands from 189 irreducible k-points. The sums over the Fermi surface are at 300 K, without spin–orbit coupling. The plasma frequency is Drude's, unscreened. All electrons are taken to have one mean free path λ, which isn't calculated. Correlations that make electrons heavier are left out.", "These are the figures of the magnetic order that is given, and can change much with that order.", "Where Ce's 4f states lie at the Fermi level, their correlation can make the real velocity and plasma frequency far lower.", "The remaining notes are on the crystal's structure and ground state.", "r²SCAN leaves the 4f electron of trivalent Ce at the Fermi level, which can make an insulator a metal. A partly filled 4f shell has several states in r²SCAN, and a calculation can end in one that is up to 0.1 eV per atom above the lowest.", "r²SCAN+rVV10 can give a metal moments that are too large, or that the real one lacks, and can choose the wrong order."], "caution": "Some of these results are doubtful; see the notes after them.", "structure": {"cell": {"a": 8.079, "c": 21.961}, "sites": [["K", "9d", 0.5, 0, 0.5], ["Ce", "9e", 0.5, 0, 0], ["Mg", "3a", 0, 0, 0], ["S", "6c", 0, 0, 0.2636], ["S", "18h", 0.1635, 0.8365, 0.0648]], "relaxed_in": "r²SCAN+rVV10", "starting_structure": "a calculated one from the Alexandria database"}, "values": {"plasma_frequency_eV": 0.16, "rms_fermi_velocity_1e5_m_per_s": 0.15, "resistivity_times_mean_free_path_1e-16_ohm_m2": 333, "lowest_plasma_frequency_eV": 0.02, "highest_plasma_frequency_eV": 0.2, "resistivity_times_mean_free_path_along_best_axis_1e-16_ohm_m2": 224, "resistivity_times_mean_free_path_along_worst_axis_1e-16_ohm_m2": null, "spin_polarisation_of_current_percent": 100}, "ground_state": {"method": "r²SCAN+rVV10", "program": "dft", "energy_above_hull_meV_per_atom": 61, "magnetic_order": "ferromagnetic", "kind_of_order_is_decided_in_this_method": false}, "notes_on_the_results": {"notes": ["The plasma frequency is 0.20 eV in the ab plane and 0.02 along c, with a root mean square of 0.16.", "The resistivity times λ is 224 × 10⁻¹⁶ Ω m² in the ab plane and 11000 along c, with a harmonic mean of 333. A product of over 999 isn't given as a value, since it is only rough, and the k-mesh's noise can make it far too low.", "The mean plasma frequency is 0.16 eV for the majority spin and 0.00 eV for the minority spin, which add in squares. In these sums the two spins have 1.14 and 0.00 states per eV and atom. With one relaxation time, the current's spin polarisation is 100%, in favour of the majority spin.", "A plasma frequency under 0.2 eV may be mostly the k-mesh's noise.", "The remaining notes are on the crystal's structure and ground state.", "The magnetic order is undecided, since the lowest states are too close to rank with confidence.", "The ground state's Fermi level lies less than 0.1 eV above a gap of about 1.1 eV, with 1 electron between them for every 15 atoms, and less than 0.1 eV below a gap of about 0.4 eV, with 2 holes between them for every 15 atoms."]}, "run_times": {"this_property": ["r²SCAN+rVV10 single point with band energies, 5 runs (15 atoms, 6×6×6 k-mesh, spin-polarised): from 31 s (bands at 65 k-points) to 2.2 min (bands at 320 k-points) on 16 vCPUs (Intel Xeon), summing to 5.8 min.", "BoltzTraP2, band interpolation and Boltzmann transport, 3 runs (15 atoms, 6 bands): from 2 s (32 irreducible k-points) to 3 s (189 irreducible k-points) on 4 vCPUs (AMD EPYC), summing to 7 s.", "Together these used 92 vCPU-minutes."]}}